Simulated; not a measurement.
{"material": "amorphous SiO₂/largely crystalline HfO₂ with an oxide layer of 50% Ce and 50% Ge", "family": "dipole layers between amorphous silica and largely crystalline hafnia", "design": {"dopant": "Ge", "codopant": "Ce", "share": 50}, "added_cations_1e14_per_cm2": {"Ce": 3.63, "Ge": 3.63}, "method": "Learned potentials made this structure. NEP89 quenched the two films, and PET-MAD relaxed them, and then, with every mass set to 25 u, melted the middle of the stack at 5000 K, held it at 3200 K for 4.5 ps, cooled it to 1400 K in 9 ps and then to 100 K, and relaxed it. r²SCAN at 500 eV (PAW, Γ point, dipole correction) then relaxed it for up to 12 steps, towards 0.12 eV/Å. Atoms tagged 0 stayed where the potentials put them, and those tagged 2 moved as one body. The undoped stacks' and crystalline oxides' values were calculated beforehand in the DFT code, with the same PAW files. A threshold shift is the vacuum step of a blank, which is the same stack with a layer of HfO₂, less this stack's.", "check_against_measurements": "This method missed its check: for six elements, differences between mean shifts were 0.32 V off, where 0.25 was allowed and predicting no change gives 0.44. That supports a large change's direction, and not its size. The other quantities are unchecked. No measured shift was compared for Ce. No measured shift was compared for Ge.", "limits": "There is no silicon channel, gate metal or fixed charge, and the layer was put at the interface by hand. The potentials have no explicit long-range electrostatics. PET-MAD's energies favour large dipoles more than r²SCAN's do, so it probably exaggerates differences between layers. The slab's free faces can set its gap. The melt's height is fixed by an assumed volume for each oxide, which the added thickness mostly repeats.", "note": "This is one small glass. Its step scatters from glass to glass by 0.6 to 1.2 V, depending on the layer, so only the mean of many is a prediction. A state's shares are as the DFT code divides it among the atoms, and another division would give other shares.", "zero_of_the_shifts": "The blank only adds HfO₂ to HfO₂, which should shift nothing, yet its vacuum step lies 0.26 ± 0.05 V from that of the stack with no layer, for an unknown cause. So the zero of these shifts is unsure by about that much, and those from the blank were mostly more negative than the measured ones.", "threshold_shift_of_all_cells_V": {"mean": -0.392, "standard_error": 0.061, "cells": 122, "mean_from_the_stack_with_no_layer": -0.126}, "r2SCAN": {"vacuum_step_hafnia_less_silica_eV": -1.465, "slab_gap_eV": 1.666, "highest_filled_state_shares": {"O": 0.94, "Si": 0.0, "Hf": 0.02, "Ce": 0.02, "Ge": 0.01}, "lowest_empty_state_shares": {"O": 0.04, "Si": 0.0, "Hf": 0.0, "Ce": 0.96, "Ge": 0.0}, "threshold_shift_V": -0.48, "largest_force_left_eV_per_angstrom": 0.114, "dopants": {"Ce": {"effective_coordination_number": 5.13, "oxygen_bond_angstrom": 2.249, "share_of_its_oxygens_on_Si": 0.4, "share_of_its_oxygens_on_Hf": 0.25}, "Ge": {"effective_coordination_number": 4.12, "oxygen_bond_angstrom": 1.776, "share_of_its_oxygens_on_Si": 0.14, "share_of_its_oxygens_on_Hf": 0.36}}, "Si_O_Si_bridges": 43, "oxygens_on_one_Si": 10, "O_O_bonds": 0}, "structure_from_the_learned_potentials": {"cell_angstrom": [10.5, 10.5, 29.0], "elements": "O O O O O Si Si O Si Si Si Si O O O O O O Si O O O Si O Si Si O Si Si O O O O O O Si O O O O Si O O O O Si Si Si O O O Si Si Si O O O O O O O Si O O O Si O O Si Si O O Hf Hf O Hf Hf O Hf O O O O O Hf O O O O Hf O O Hf Hf Hf Hf Hf O Hf O O Hf Hf O O O O O O O O Hf O O Hf O Hf O O O O O Hf O O Hf O O O O O Hf O O O O Hf O Hf O O O Hf O O Ce O O Ce O O O Ge Ce Ge O O O O Ge Ge O O O Ce O O O", "tags": "111000101010110100111100010011000101110011101011010100111101110001110000212121122211121111122121111122212111222222222221211111122122211121121222111111111111111111111111", "positions_angstrom": [[7.264, 0.676, 9.71], [1.201, 7.933, 9.544], [10.108, 8.481, 12.414], [3.056, 2.138, 5.218], [9.836, 2.84, 7.511], [6.588, 8.017, 8.468], [9.462, 7.018, 12.066], [6.633, 6.939, 7.264], [2.766, 8.236, 9.265], [5.746, 5.693, 6.776], [6.009, 3.846, 12.528], [9.728, 3.36, 5.957], [9.343, 9.729, 10.306], [8.98, 0.352, 12.723], [7.892, 8.933, 8.313], [2.585, 2.302, 11.375], [4.562, 0.267, 6.386], [6.863, 2.815, 7.451], [6.465, 6.673, 11.461], [0.176, 2.549, 12.179], [8.475, 2.758, 10.807], [6.511, 7.327, 9.962], [1.737, 2.535, 6.052], [1.404, 1.349, 7.128], [3.181, 6.99, 6.631], [0.582, 6.454, 9.8], [0.522, 5.616, 8.46], [4.098, 9.515, 7.252], [9.902, 9.96, 11.775], [2.981, 1.918, 13.888], [2.936, 9.624, 8.404], [5.341, 8.984, 8.141], [10.031, 4.957, 6.082], [0.926, 0.126, 11.725], [1.696, 6.51, 6.23], [1.083, 1.702, 11.155], [3.523, 8.238, 10.684], [2.574, 6.829, 12.795], [3.284, 7.019, 8.266], [5.412, 4.876, 8.137], [2.993, 3.079, 12.758], [0.639, 1.692, 9.605], [6.294, 5.056, 11.453], [1.871, 3.975, 6.82], [4.423, 3.812, 12.74], [6.883, 3.196, 5.856], [3.71, 7.896, 12.274], [0.389, 2.115, 16.132], [3.531, 8.483, 6.129], [5.243, 7.303, 12.355], [0.426, 2.668, 5.096], [1.5, 5.661, 12.45], [5.512, 3.273, 8.251], [0.095, 1.511, 8.084], [9.632, 6.686, 10.48], [7.857, 6.961, 12.334], [1.499, 5.588, 10.823], [10.433, 5.972, 12.87], [6.562, 4.777, 5.727], [6.435, 2.304, 12.053], [3.432, 9.167, 13.225], [8.445, 10.237, 9.079], [9.449, 0.382, 7.986], [4.343, 6.039, 6.051], [8.344, 2.953, 5.249], [7.056, 2.115, 10.494], [5.755, 2.782, 9.744], [1.969, 4.286, 13.118], [0.892, 5.282, 6.922], [4.426, 1.811, 6.009], [4.299, 2.592, 7.432], [5.72, 2.302, 5.161], [7.397, 1.849, 23.474], [0.303, 3.046, 19.713], [2.144, 0.706, 23.893], [0.317, 8.2, 19.7], [3.896, 1.856, 23.473], [5.555, 9.509, 20.242], [9.1, 0.295, 18.44], [2.141, 5.959, 23.901], [0.394, 3.109, 21.895], [9.144, 8.399, 23.843], [7.445, 4.262, 18.269], [0.428, 9.783, 18.384], [3.884, 2.844, 19.788], [5.649, 0.706, 23.897], [0.354, 4.541, 18.33], [7.24, 6.886, 18.067], [5.01, 7.841, 15.745], [7.43, 2.914, 19.8], [9.168, 1.761, 19.902], [0.392, 5.635, 22.086], [3.892, 7.109, 23.471], [2.236, 0.234, 18.52], [9.145, 9.767, 22.364], [5.63, 5.536, 18.529], [7.398, 8.11, 19.791], [7.285, 1.674, 18.069], [9.085, 5.641, 18.217], [9.177, 9.494, 20.234], [9.142, 5.957, 23.904], [0.394, 1.852, 23.474], [5.646, 9.77, 22.368], [4.04, 9.418, 18.19], [5.644, 5.962, 23.9], [2.291, 9.528, 20.153], [5.876, 5.221, 16.433], [3.931, 4.181, 18.298], [7.397, 0.384, 22.076], [5.644, 3.148, 23.848], [9.145, 3.144, 23.856], [2.143, 9.773, 22.365], [2.141, 8.4, 23.837], [0.393, 8.361, 21.884], [7.395, 7.106, 23.473], [0.393, 0.388, 22.078], [9.144, 4.516, 22.381], [7.404, 3.107, 21.895], [5.64, 8.402, 23.843], [7.479, 8.807, 14.844], [3.895, 8.361, 21.885], [2.153, 4.208, 20.216], [2.316, 5.42, 18.4], [2.373, 8.666, 16.397], [5.785, 10.345, 16.502], [5.729, 0.35, 18.636], [2.011, 7.0, 19.738], [7.399, 8.356, 21.887], [3.893, 5.634, 22.088], [5.695, 1.764, 20.1], [3.898, 0.387, 22.081], [5.644, 4.522, 22.378], [2.146, 3.147, 23.848], [8.588, 5.598, 16.226], [9.112, 4.281, 20.219], [5.66, 4.266, 20.208], [0.392, 7.108, 23.47], [3.947, 1.412, 18.296], [3.926, 8.04, 19.792], [9.143, 0.701, 23.894], [1.961, 1.728, 19.783], [7.396, 5.633, 22.087], [2.141, 4.52, 22.377], [3.896, 3.109, 21.891], [1.957, 2.705, 16.322], [6.987, 6.879, 15.559], [7.388, 9.608, 18.496], [0.086, 1.814, 17.747], [1.6, 9.695, 14.288], [3.258, 0.246, 15.907], [0.643, 0.739, 15.255], [5.681, 6.971, 20.08], [7.384, 10.376, 15.59], [6.992, 3.322, 16.082], [4.227, 9.227, 16.373], [9.157, 6.977, 19.82], [0.396, 8.01, 14.924], [7.324, 1.446, 14.778], [8.844, 10.486, 16.504], [3.415, 2.013, 15.606], [1.133, 7.348, 16.335], [1.945, 5.844, 16.471], [6.97, 4.104, 13.825], [0.044, 7.242, 17.763], [8.824, 2.449, 13.134], [9.716, 2.92, 15.365], [4.955, 2.701, 15.881], [3.982, 6.699, 18.262]]}, "structure_after_r2SCAN": {"cell_angstrom": [10.5, 10.5, 29.0], "elements": "O O O O O Si Si O Si Si Si Si O O O O O O Si O O O Si O Si Si O Si Si O O O O O O Si O O O O Si O O O O Si Si Si O O O Si Si Si O O O O O O O Si O O O Si O O Si Si O O Hf Hf O Hf Hf O Hf O O O O O Hf O O O O Hf O O Hf Hf Hf Hf Hf O Hf O O Hf Hf O O O O O O O O Hf O O Hf O Hf O O O O O Hf O O Hf O O O O O Hf O O O O Hf O Hf O O O Hf O O Ce O O Ce O O O Ge Ce Ge O O O O Ge Ge O O O Ce O O O", "tags": "111000101010110100111100010011000101110011101011010100111101110001110000212121122211121111122121111122212111222222222221211111122122211121121222111111111111111111111111", "positions_angstrom": [[7.276, 0.662, 9.716], [1.205, 7.936, 9.55], [10.153, 8.476, 12.361], [3.056, 2.138, 5.218], [9.836, 2.84, 7.511], [6.588, 8.017, 8.468], [9.484, 7.011, 12.051], [6.633, 6.939, 7.264], [2.768, 8.236, 9.264], [5.746, 5.693, 6.776], [6.028, 3.848, 12.452], [9.728, 3.36, 5.957], [9.364, 9.688, 10.259], [8.972, 0.331, 12.642], [7.892, 8.933, 8.313], [2.598, 2.315, 11.301], [4.562, 0.267, 6.386], [6.863, 2.815, 7.451], [6.486, 6.67, 11.444], [0.209, 2.548, 12.169], [8.481, 2.77, 10.768], [6.519, 7.346, 9.965], [1.737, 2.535, 6.052], [1.404, 1.349, 7.128], [3.181, 6.99, 6.631], [0.595, 6.452, 9.797], [0.522, 5.616, 8.46], [4.098, 9.515, 7.252], [9.913, 9.948, 11.715], [3.054, 1.902, 13.777], [2.936, 9.624, 8.404], [5.341, 8.984, 8.141], [10.031, 4.957, 6.082], [0.938, 0.12, 11.686], [1.696, 6.51, 6.23], [1.099, 1.705, 11.134], [3.536, 8.23, 10.68], [2.558, 6.862, 12.805], [3.284, 7.019, 8.266], [5.412, 4.876, 8.137], [3.023, 3.087, 12.681], [0.624, 1.691, 9.6], [6.346, 5.054, 11.384], [1.871, 3.975, 6.82], [4.44, 3.846, 12.625], [6.883, 3.196, 5.856], [3.729, 7.893, 12.268], [0.377, 2.106, 15.973], [3.531, 8.483, 6.129], [5.249, 7.26, 12.346], [0.426, 2.668, 5.096], [1.52, 5.662, 12.436], [5.512, 3.273, 8.251], [0.095, 1.511, 8.084], [9.64, 6.663, 10.471], [7.875, 6.959, 12.323], [1.53, 5.598, 10.812], [10.453, 5.966, 12.857], [6.562, 4.777, 5.727], [6.448, 2.298, 12.019], [3.458, 9.175, 13.21], [8.449, 10.231, 9.066], [9.449, 0.382, 7.986], [4.343, 6.039, 6.051], [8.344, 2.953, 5.249], [7.066, 2.108, 10.469], [5.758, 2.772, 9.737], [2.005, 4.285, 13.085], [0.892, 5.282, 6.922], [4.426, 1.811, 6.009], [4.299, 2.592, 7.432], [5.72, 2.302, 5.161], [7.31, 1.856, 23.287], [0.231, 3.035, 19.56], [2.057, 0.713, 23.707], [0.252, 8.186, 19.531], [3.809, 1.863, 23.287], [5.457, 9.517, 20.046], [9.03, 0.259, 18.25], [2.054, 5.966, 23.715], [0.306, 3.116, 21.708], [9.057, 8.406, 23.656], [7.363, 4.264, 18.113], [0.352, 9.707, 18.162], [3.806, 2.852, 19.614], [5.562, 0.712, 23.71], [0.263, 4.473, 18.139], [7.169, 6.889, 17.885], [4.991, 7.817, 15.643], [7.343, 2.904, 19.621], [9.097, 1.763, 19.671], [0.304, 5.642, 21.9], [3.805, 7.116, 23.284], [2.098, 0.288, 18.358], [9.058, 9.774, 22.178], [5.532, 5.546, 18.346], [7.311, 8.108, 19.604], [7.2, 1.67, 17.886], [9.019, 5.614, 18.073], [9.101, 9.499, 20.038], [9.055, 5.964, 23.717], [0.306, 1.859, 23.288], [5.558, 9.777, 22.182], [3.913, 9.409, 18.0], [5.557, 5.968, 23.714], [2.184, 9.543, 19.972], [5.81, 5.191, 16.268], [3.841, 4.184, 18.121], [7.309, 0.391, 21.889], [5.556, 3.155, 23.662], [9.058, 3.151, 23.67], [2.056, 9.78, 22.178], [2.054, 8.408, 23.65], [0.306, 8.368, 21.698], [7.308, 7.113, 23.287], [0.306, 0.394, 21.892], [9.056, 4.523, 22.195], [7.316, 3.114, 21.708], [5.553, 8.409, 23.656], [7.386, 8.831, 14.608], [3.808, 8.368, 21.698], [2.07, 4.223, 20.028], [2.223, 5.417, 18.223], [2.358, 8.515, 16.072], [5.677, 10.342, 16.301], [5.628, 0.349, 18.443], [1.938, 6.991, 19.589], [7.312, 8.363, 21.7], [3.806, 5.641, 21.901], [5.611, 1.76, 19.908], [3.81, 0.394, 21.894], [5.557, 4.529, 22.192], [2.059, 3.154, 23.662], [8.542, 5.573, 16.083], [9.032, 4.283, 20.04], [5.571, 4.269, 20.022], [0.305, 7.115, 23.284], [3.838, 1.413, 18.138], [3.826, 8.049, 19.61], [9.056, 0.708, 23.708], [1.885, 1.739, 19.671], [7.309, 5.64, 21.901], [2.054, 4.527, 22.191], [3.809, 3.116, 21.705], [1.915, 2.737, 16.136], [6.944, 6.895, 15.409], [7.298, 9.608, 18.313], [0.172, 1.679, 17.583], [1.522, 9.632, 14.166], [3.097, 0.225, 15.838], [0.58, 0.795, 14.999], [5.591, 6.98, 19.886], [7.288, 10.37, 15.396], [6.942, 3.336, 15.966], [4.128, 9.197, 16.199], [9.075, 6.985, 19.642], [0.226, 8.001, 14.836], [7.264, 1.455, 14.621], [8.751, 10.48, 16.318], [3.379, 1.976, 15.511], [1.062, 7.246, 16.137], [1.876, 5.745, 16.261], [6.974, 4.122, 13.751], [0.05, 7.147, 17.624], [8.834, 2.424, 13.093], [9.64, 2.92, 15.319], [4.922, 2.635, 15.816], [3.878, 6.697, 18.084]]}, "run_times": ["melt and quench of 2 cells with the learned potential PET-MAD, 64 runs (168 atoms): 2,917 to 5,629 s each on 4 vCPUs (AMD EPYC, Intel Xeon).", "r²SCAN relaxation, 128 runs (168 atoms): 474 to 12,619 s each on 16 vCPUs (AMD EPYC, Intel Xeon).", "HSE06 single point, 4 runs (168 atoms): 518 to 1,249 s each on 16 vCPUs (AMD EPYC, Intel Xeon)."]}